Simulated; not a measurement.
{"material": "amorphous SiO₂/largely crystalline HfO₂ with an oxide layer of 75% Ti and 25% C", "family": "dipole layers between amorphous silica and largely crystalline hafnia", "design": {"dopant": "Ti", "codopant": "C", "share": 25}, "added_cations_1e14_per_cm2": {"C": 1.81, "Ti": 5.44}, "method": "Learned potentials made this structure. NEP89 quenched the two films, and PET-MAD relaxed them, and then, with every mass set to 25 u, melted the middle of the stack at 5000 K, held it at 3200 K for 4.5 ps, cooled it to 1400 K in 9 ps and then to 100 K, and relaxed it. r²SCAN at 500 eV (PAW, Γ point, dipole correction) then relaxed it for up to 12 steps, towards 0.12 eV/Å. Atoms tagged 0 stayed where the potentials put them, and those tagged 2 moved as one body. The undoped stacks' and crystalline oxides' values were calculated beforehand in the DFT code, with the same PAW files. A threshold shift is the vacuum step of a blank, which is the same stack with a layer of HfO₂, less this stack's. In trials with C alone, no chain of bonds joined the silica to the hafnia in 12 of 16 cells. The shift of such a cell is that of two separate faces with the oxide between them, and not of a bonded gate stack. About half of the carbon was free CO₂.", "check_against_measurements": "This method missed its check: for six elements, differences between mean shifts were 0.32 V off, where 0.25 was allowed and predicting no change gives 0.44. That supports a large change's direction, and not its size. The other quantities are unchecked. No measured shift was compared for C. Measured with Ti alone, in other stacks: about +0.25 V for 1 nm of its oxide (Maeng et al., Applied Physics Letters 96, 082905, 2010).", "limits": "There is no silicon channel, gate metal or fixed charge, and the layer was put at the interface by hand. The potentials have no explicit long-range electrostatics. PET-MAD's energies favour large dipoles more than r²SCAN's do, so it probably exaggerates differences between layers. The slab's free faces can set its gap. The melt's height is fixed by an assumed volume for each oxide, which the added thickness mostly repeats.", "note": "This is one small glass. Its step scatters from glass to glass by 0.6 to 1.2 V, depending on the layer, so only the mean of many is a prediction. A state's shares are as the DFT code divides it among the atoms, and another division would give other shares.", "zero_of_the_shifts": "The blank only adds HfO₂ to HfO₂, which should shift nothing, yet its vacuum step lies 0.26 ± 0.05 V from that of the stack with no layer, for an unknown cause. So the zero of these shifts is unsure by about that much, and those from the blank were mostly more negative than the measured ones. This layer's mean shift is negative from the blank and positive from the stack with no layer, so the calculation doesn't show which way it moves a threshold.", "threshold_shift_of_all_cells_V": {"mean": -0.143, "standard_error": 0.059, "cells": 124, "mean_from_the_stack_with_no_layer": 0.131}, "r2SCAN": {"vacuum_step_hafnia_less_silica_eV": -0.838, "slab_gap_eV": 3.478, "highest_filled_state_shares": {"O": 0.95, "Si": 0.0, "Hf": 0.05, "Ti": 0.0, "C": 0.0}, "lowest_empty_state_shares": {"O": 0.19, "Si": 0.0, "Hf": 0.03, "Ti": 0.77, "C": 0.0}, "threshold_shift_V": -0.265, "largest_force_left_eV_per_angstrom": 0.189, "dopants": {"C": {"effective_coordination_number": 2.48, "oxygen_bond_angstrom": 1.221, "share_of_its_oxygens_on_Si": 0.4, "share_of_its_oxygens_on_Hf": 0.0}, "Ti": {"effective_coordination_number": 4.68, "oxygen_bond_angstrom": 1.893, "share_of_its_oxygens_on_Si": 0.14, "share_of_its_oxygens_on_Hf": 0.68}}, "Si_O_Si_bridges": 44, "oxygens_on_one_Si": 8, "O_O_bonds": 0}, "structure_from_the_learned_potentials": {"cell_angstrom": [10.5, 10.5, 29.0], "elements": "O Si O Si O O Si Si O Si O Si O O O O Si O O O O Si Si O O O Si O O O O O Si O O O O Si O O O O Si O O Si Si Si O O O Si O O Si O O O O O O Si Si O O O O O Si Si Si Si O O O O O Hf O Hf O Hf O O O O Hf O O O Hf O O O Hf Hf O O O O O Hf O O O Hf O O O O O Hf Hf Hf Hf Hf Hf O O Hf O O O O Hf Hf O Hf O O Hf O Hf O O O O Hf Hf Hf O O O O Ti O Ti O C Ti O O O Ti O O Ti O O O Ti O C O O O O O", "tags": "110001111000001110101000011001101010100010010100000011001001111111111100121211121111221212211211111221221222122112122122212212122222111122121211111111111111111111111111", "positions_angstrom": [[1.828, 7.384, 13.274], [4.829, 2.094, 12.415], [5.775, 4.204, 5.374], [0.482, 7.724, 6.017], [7.397, 4.171, 7.383], [3.032, 3.969, 9.817], [7.087, 1.229, 10.534], [1.145, 7.392, 14.738], [4.741, 3.481, 11.613], [7.151, 4.893, 5.937], [1.87, 5.605, 8.252], [2.647, 4.184, 8.262], [4.549, 8.046, 6.275], [10.038, 4.964, 7.248], [6.956, 2.485, 9.483], [7.784, 5.308, 14.497], [5.618, 7.103, 9.695], [0.224, 9.252, 5.472], [7.122, 7.817, 9.758], [6.677, 8.81, 7.388], [3.691, 8.294, 18.075], [1.114, 0.074, 5.925], [10.056, 5.0, 5.617], [2.691, 8.866, 8.178], [0.391, 0.531, 7.293], [0.473, 5.741, 11.908], [4.028, 4.705, 10.906], [0.072, 7.45, 7.592], [1.223, 1.496, 5.144], [9.938, 5.858, 9.633], [2.524, 10.053, 10.607], [8.544, 4.627, 5.113], [2.926, 8.67, 9.802], [0.797, 4.043, 5.137], [5.88, 1.176, 11.594], [3.434, 2.932, 5.428], [8.47, 1.454, 11.418], [5.918, 7.465, 6.906], [4.088, 4.281, 7.527], [10.306, 6.548, 5.135], [4.018, 5.332, 15.04], [8.363, 1.619, 7.478], [0.286, 5.98, 8.273], [10.151, 3.479, 10.765], [2.669, 10.062, 5.978], [7.611, 5.867, 12.948], [9.507, 0.617, 8.101], [7.537, 9.067, 8.733], [5.611, 6.534, 8.198], [2.092, 7.518, 5.965], [8.942, 9.605, 8.205], [4.738, 3.371, 6.331], [7.908, 8.074, 15.281], [10.051, 1.198, 9.471], [7.131, 2.637, 7.868], [1.788, 3.089, 7.39], [8.421, 5.029, 11.804], [5.706, 2.26, 7.101], [6.842, 6.506, 5.969], [8.15, 7.379, 12.679], [7.069, 10.366, 9.656], [9.953, 1.892, 10.89], [1.857, 6.556, 11.885], [6.598, 9.512, 13.651], [5.172, 5.746, 10.431], [1.702, 10.1, 13.22], [2.007, 7.538, 10.571], [3.374, 1.343, 12.368], [2.117, 0.507, 11.85], [9.832, 5.036, 11.025], [1.808, 2.898, 5.753], [3.081, 8.616, 6.612], [2.026, 0.182, 20.252], [2.086, 8.968, 23.883], [6.022, 5.624, 12.91], [5.586, 8.966, 23.879], [10.347, 6.492, 14.97], [0.428, 6.88, 19.798], [1.76, 4.068, 16.664], [3.837, 2.568, 23.446], [0.75, 9.034, 14.886], [3.902, 6.821, 19.666], [5.844, 7.082, 16.342], [3.074, 5.517, 11.922], [3.839, 4.038, 22.055], [7.339, 4.036, 22.064], [5.661, 4.413, 14.507], [2.095, 6.525, 23.828], [7.373, 10.432, 18.393], [0.336, 4.04, 22.067], [7.336, 2.564, 23.45], [2.022, 2.698, 19.982], [5.52, 5.429, 20.165], [9.086, 6.524, 23.835], [5.372, 9.61, 18.386], [0.259, 1.628, 19.783], [3.688, 0.324, 18.283], [0.182, 3.27, 18.506], [0.9, 5.747, 18.215], [2.09, 3.716, 23.875], [7.341, 1.311, 21.864], [3.804, 1.693, 19.766], [3.845, 6.566, 21.869], [0.329, 1.314, 21.869], [0.39, 8.287, 18.25], [5.589, 5.155, 22.352], [0.334, 9.286, 22.07], [7.34, 6.564, 21.873], [5.508, 0.198, 20.176], [3.835, 9.286, 22.063], [9.085, 3.715, 23.883], [7.724, 6.178, 16.439], [2.037, 9.474, 18.649], [3.838, 7.817, 23.456], [9.168, 9.378, 18.633], [0.336, 7.819, 23.463], [9.087, 5.156, 22.359], [4.057, 5.716, 17.969], [5.588, 1.272, 23.815], [7.337, 7.816, 23.46], [3.836, 1.311, 21.864], [9.115, 0.176, 20.243], [7.339, 9.283, 22.065], [5.588, 6.522, 23.829], [7.313, 1.488, 19.739], [0.335, 2.568, 23.453], [0.298, 0.267, 18.257], [5.588, 10.4, 22.346], [0.339, 6.567, 21.878], [9.085, 8.967, 23.887], [2.085, 10.403, 22.352], [5.584, 3.714, 23.876], [7.451, 6.86, 19.748], [5.728, 7.963, 19.609], [8.986, 2.681, 20.126], [3.728, 3.224, 18.318], [2.085, 1.276, 23.82], [9.085, 10.403, 22.353], [5.586, 4.182, 18.41], [2.09, 5.156, 22.353], [9.191, 5.406, 20.101], [9.083, 1.273, 23.826], [7.331, 5.41, 18.385], [8.087, 7.728, 17.907], [2.01, 4.085, 18.6], [0.775, 1.376, 11.686], [8.922, 4.005, 18.709], [1.994, 6.901, 16.023], [10.389, 3.106, 14.139], [5.804, 8.697, 15.229], [9.965, 9.855, 13.269], [0.749, 3.882, 14.139], [4.088, 8.168, 15.016], [0.606, 5.369, 16.457], [5.284, 2.545, 13.892], [9.533, 2.327, 14.134], [8.204, 8.833, 13.72], [5.685, 9.929, 16.44], [6.24, 4.462, 16.405], [2.153, 7.984, 20.068], [3.958, 6.701, 16.176], [7.46, 2.926, 18.23], [0.606, 9.687, 13.756], [2.229, 5.381, 20.165], [9.148, 8.016, 20.162], [4.494, 8.263, 9.995], [5.608, 2.684, 19.869], [9.317, 4.888, 16.907]]}, "structure_after_r2SCAN": {"cell_angstrom": [10.5, 10.5, 29.0], "elements": "O Si O Si O O Si Si O Si O Si O O O O Si O O O O Si Si O O O Si O O O O O Si O O O O Si O O O O Si O O Si Si Si O O O Si O O Si O O O O O O Si Si O O O O O Si Si Si Si O O O O O Hf O Hf O Hf O O O O Hf O O O Hf O O O Hf Hf O O O O O Hf O O O Hf O O O O O Hf Hf Hf Hf Hf Hf O O Hf O O O O Hf Hf O Hf O O Hf O Hf O O O O Hf Hf Hf O O O O Ti O Ti O C Ti O O O Ti O O Ti O O O Ti O C O O O O O", "tags": "110001111000001110101000011001101010100010010100000011001001111111111100121211121111221212211211111221221222122112122122212212122222111122121211111111111111111111111111", "positions_angstrom": [[2.069, 7.373, 13.281], [4.93, 2.114, 12.422], [5.775, 4.204, 5.374], [0.482, 7.724, 6.017], [7.397, 4.171, 7.383], [3.074, 3.99, 9.81], [7.165, 1.241, 10.557], [1.463, 7.355, 14.778], [4.862, 3.44, 11.525], [7.151, 4.893, 5.937], [1.87, 5.605, 8.252], [2.647, 4.184, 8.262], [4.549, 8.046, 6.275], [10.038, 4.964, 7.248], [6.984, 2.476, 9.484], [8.052, 5.294, 14.537], [5.665, 7.097, 9.696], [0.224, 9.252, 5.472], [7.166, 7.804, 9.741], [6.677, 8.81, 7.388], [4.133, 8.261, 18.104], [1.114, 0.074, 5.925], [10.056, 5.0, 5.617], [2.691, 8.866, 8.178], [0.391, 0.531, 7.293], [0.622, 5.721, 11.932], [4.119, 4.679, 10.888], [0.072, 7.45, 7.592], [1.223, 1.496, 5.144], [10.003, 5.847, 9.666], [2.615, 10.049, 10.608], [8.544, 4.627, 5.113], [2.985, 8.668, 9.797], [0.797, 4.043, 5.137], [5.994, 1.166, 11.652], [3.434, 2.932, 5.428], [8.562, 1.505, 11.422], [5.918, 7.465, 6.906], [4.088, 4.281, 7.527], [10.306, 6.548, 5.135], [4.368, 5.388, 15.169], [8.363, 1.619, 7.478], [0.286, 5.98, 8.273], [10.343, 3.455, 10.713], [2.669, 10.062, 5.978], [7.827, 5.797, 12.981], [9.507, 0.617, 8.101], [7.537, 9.067, 8.733], [5.611, 6.534, 8.198], [2.092, 7.518, 5.965], [8.942, 9.605, 8.205], [4.738, 3.371, 6.331], [8.25, 8.01, 15.281], [10.079, 1.171, 9.468], [7.131, 2.637, 7.868], [1.788, 3.089, 7.39], [8.61, 4.915, 11.858], [5.706, 2.26, 7.101], [6.842, 6.506, 5.969], [8.347, 7.302, 12.657], [7.116, 10.369, 9.682], [10.058, 1.883, 10.881], [2.007, 6.536, 11.9], [6.9, 9.481, 13.694], [5.259, 5.747, 10.454], [1.907, 10.087, 13.246], [2.111, 7.516, 10.581], [3.468, 1.378, 12.352], [2.23, 0.505, 11.858], [9.995, 4.994, 11.049], [1.808, 2.898, 5.753], [3.081, 8.616, 6.612], [2.494, 0.201, 20.303], [2.556, 8.973, 23.94], [6.245, 5.513, 12.957], [6.056, 8.971, 23.936], [10.726, 6.369, 14.992], [0.891, 6.872, 19.848], [2.186, 4.055, 16.667], [4.307, 2.574, 23.502], [0.98, 8.978, 14.9], [4.348, 6.813, 19.742], [6.214, 7.12, 16.464], [3.201, 5.473, 11.944], [4.309, 4.043, 22.111], [7.808, 4.042, 22.12], [5.923, 4.382, 14.605], [2.565, 6.53, 23.884], [7.831, 10.416, 18.457], [0.806, 4.046, 22.123], [7.805, 2.569, 23.506], [2.474, 2.719, 20.029], [5.959, 5.423, 20.228], [9.555, 6.529, 23.891], [5.844, 9.594, 18.448], [0.719, 1.631, 19.836], [4.159, 0.294, 18.353], [0.625, 3.256, 18.547], [1.336, 5.73, 18.254], [2.56, 3.722, 23.932], [7.81, 1.317, 21.92], [4.251, 1.678, 19.824], [4.314, 6.572, 21.926], [0.798, 1.32, 21.925], [0.851, 8.272, 18.316], [6.059, 5.161, 22.408], [0.804, 9.292, 22.126], [7.809, 6.57, 21.929], [5.977, 0.191, 20.228], [4.304, 9.292, 22.119], [9.554, 3.721, 23.94], [8.079, 6.146, 16.496], [2.496, 9.469, 18.712], [4.307, 7.823, 23.512], [9.631, 9.368, 18.688], [0.806, 7.825, 23.519], [9.556, 5.162, 22.416], [4.449, 5.685, 18.057], [6.057, 1.278, 23.872], [7.806, 7.822, 23.516], [4.305, 1.317, 21.92], [9.583, 0.182, 20.289], [7.808, 9.289, 22.121], [6.057, 6.528, 23.885], [7.77, 1.479, 19.798], [0.804, 2.574, 23.51], [0.768, 0.261, 18.316], [6.057, 10.405, 22.403], [0.808, 6.572, 21.934], [9.554, 8.973, 23.944], [2.554, 10.409, 22.408], [6.053, 3.72, 23.932], [7.912, 6.862, 19.804], [6.179, 7.95, 19.659], [9.44, 2.687, 20.195], [4.172, 3.189, 18.358], [2.554, 1.282, 23.876], [9.554, 10.409, 22.409], [6.016, 4.168, 18.495], [2.559, 5.162, 22.41], [9.648, 5.413, 20.144], [9.552, 1.279, 23.883], [7.753, 5.396, 18.458], [8.532, 7.712, 17.942], [2.469, 4.081, 18.633], [0.851, 1.31, 11.683], [9.36, 4.001, 18.785], [2.341, 6.933, 16.06], [9.661, 2.831, 14.761], [6.172, 8.708, 15.314], [10.18, 9.834, 13.319], [0.144, 3.418, 14.546], [4.45, 8.211, 15.126], [0.984, 5.314, 16.506], [5.37, 2.588, 13.894], [8.7, 2.21, 14.948], [8.481, 8.757, 13.709], [6.137, 9.963, 16.501], [6.613, 4.458, 16.482], [2.612, 7.99, 20.128], [4.313, 6.762, 16.316], [7.905, 2.918, 18.298], [0.828, 9.65, 13.786], [2.674, 5.386, 20.215], [9.601, 8.016, 20.214], [4.557, 8.275, 9.963], [6.054, 2.674, 19.936], [9.695, 4.873, 16.974]]}, "run_times": ["melt and quench of 2 cells with the learned potential PET-MAD, 64 runs (168 atoms): 2,254 to 6,858 s each on 4 vCPUs (AMD EPYC, Intel Xeon).", "r²SCAN relaxation, 124 runs (168 atoms): 97 to 1,110 s each on 16 vCPUs (AMD EPYC, Intel Xeon).", "HSE06 single point, 4 runs (168 atoms): 434 to 783 s each on 16 vCPUs (AMD EPYC, Intel Xeon)."]}